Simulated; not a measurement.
{"formula": "K4TlCl5", "space_group": "Immm", "property": "orbital make-up of the electronic states", "method": {"name": "r²SCAN+rVV10, with Löwdin's projections of the states", "program": "our DFT code", "known_error": "In our tests on 61 crystals, our DFT code and VASP agreed within 0.05 eV on a centre and 1 point on a share nine times in ten, but another choice of orbitals often changes a share by 10 to 60% of itself, and typically moves a centre by 0.1 eV, or by 0.3 for an early metal's d and 0.7 for a metal's p."}, "notes": ["Our DFT code projects the states on free atoms' orbitals, made orthogonal by Löwdin's method, and our own script averages over energy, so counts and shares are approximate.", "A shell's centre is the mean energy of the middle 80% of its filled states, over all its element's atoms, and its marks are the means around their 10% and 90% points. Its count includes its share of the bonds, so a formally empty shell has one too.", "Energies are from the valence-band top, and states are counted down to −17 eV. A shell may have gaps between its marks, so its centre is a mean and needn't be a level. Weight in a distant band can pull a mark far out, and the centre too.", "The shares of the highest filled and the lowest empty state are means over any states that are degenerate with them. Those within 0.3 eV can differ, since a flatter band nearby can outweigh that state.", "The rest of the states lies in shells that aren't named, such as most elements' outer s, or in no orbital, as between the atoms. Most metals' empty p shells aren't projected on, so their neighbours' counts and shares take in part of that weight.", "These states are calculated without spin–orbit coupling, which would split Tl 6p.", "The remaining notes are on the crystal's structure and ground state.", "Without spin–orbit coupling, the gap in r²SCAN+rVV10 of a halide of Tl or Pb is typically about 10% too narrow.", "With spin–orbit coupling a gap in r²SCAN+rVV10 is usually too narrow, so it needn't be nearer the real one than the gap without."], "values": {"filled_shells": {"K 3p": {"electrons_per_atom": 6.0, "centre_eV": -12.08, "lower_mark_eV": -12.2, "upper_mark_eV": -11.9}, "Tl 6s": {"electrons_per_atom": 1.9, "centre_eV": -3.19, "lower_mark_eV": -4.5, "upper_mark_eV": -0.2}, "Tl 6p": {"electrons_per_atom": 0.8, "centre_eV": null, "lower_mark_eV": null, "upper_mark_eV": -1.7}, "Cl 3p": {"electrons_per_atom": 5.7, "centre_eV": -1.75, "lower_mark_eV": -2.3, "upper_mark_eV": -1.3}}, "shares_within_0.3_eV_of_the_valence_band_top_percent": {"Cl 3p": 62, "Tl 6s": 35, "Tl 6p": 1, "the rest": 2}, "shares_within_0.3_eV_of_the_conduction_band_bottom_percent": {"Tl 6p": 74, "Cl 3p": 9, "the rest": 18}, "shares_of_the_highest_filled_state_percent": {"Cl 3p": 63, "Tl 6s": 35, "the rest": 1}, "shares_of_the_lowest_empty_state_percent": {"Tl 6p": 77, "Cl 3p": 6, "the rest": 17}}, "structure": {"cell": {"a": 4.417, "b": 6.261, "c": 22.201}, "sites": [["K", "4i", 0, 0, 0.2019], ["K", "4i", 0, 0, 0.4002], ["Tl", "2a", 0, 0, 0], ["Cl", "2d", 0.5, 0, 0.5], ["Cl", "4j", 0.5, 0, 0.1039], ["Cl", "4j", 0.5, 0, 0.301]], "relaxed_in": "r²SCAN+rVV10", "starting_structure": "a calculated one from the Alexandria database"}, "ground_state": {"method": "r²SCAN+rVV10", "program": "our DFT code", "energy_above_hull_meV_per_atom": 8, "magnetic_order": "none"}, "notes_on_the_results": {"notes": ["Part of Tl 6p lies far down, among the s bands, which pull its lower mark down to −14.1 eV, and can pull its centre too, which comes out at −4.31 eV, so neither is given as a value.", "The highest energy at which K 3p holds most of the states is −11.84 eV, and the next band begins 2.05 eV above that."]}, "run_times": {"this_property": ["Our DFT code, r²SCAN+rVV10 single point with density of states (10 atoms, 6×6×6 k-mesh, 13×13×13 k-mesh for the density of states): 53 s on 16 vCPUs (Intel Xeon)."]}}